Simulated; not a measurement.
{"formula": "Ba6Si2Bi", "space_group": "Immm", "property": "orbital make-up of the electronic states", "method": {"name": "r²SCAN, with Löwdin's projections of the states", "program": "our DFT code", "known_error": "In our tests on 61 crystals, our DFT code and VASP agreed within 0.05 eV on a centre and 1 point on a share nine times in ten, but another choice of orbitals often changes a share by 10 to 60% of itself, and typically moves a centre by 0.1 eV, or by 0.3 for an early metal's d and 0.7 for a metal's p."}, "notes": ["Our DFT code projects the states on free atoms' orbitals, made orthogonal by Löwdin's method, and our own script averages over energy, so counts and shares are approximate.", "A shell's centre is the mean energy of the middle 80% of its filled states, over all its element's atoms, and its marks are the means around their 10% and 90% points. Its count includes its share of the bonds, so a formally empty shell has one too.", "Energies are from the Fermi level, and states are counted down to −17 eV. A shell may have gaps between its marks, so its centre is a mean and needn't be a level. Weight in a distant band can pull a mark far out, and the centre too.", "Densities of states are of both spins, and are converged to about 5%, except beside narrow peaks and in dips. Those at the Fermi level are averaged over about 0.1 eV, so beside a steep edge they take in its tail.", "The rest of the states lies in shells that aren't named, such as most elements' outer s, or in no orbital, as between the atoms. Most metals' empty p shells aren't projected on, so their neighbours' counts and shares take in part of that weight.", "The empty d shell of Ba is projected on for the shares, and not for the counts.", "The d shell of Ba is wide enough to take in part of the neighbours' states, so its weight at the Fermi level can be too high.", "These states are calculated without spin–orbit coupling, which would split Ba 5p and Bi 6p."], "caution": "The crystal's structure or ground state is in some doubt; see the notes after the results.", "values": {"filled_shells": {"Ba 5p": {"electrons_per_atom": 6.0, "centre_eV": -14.36, "lower_mark_eV": -14.7, "upper_mark_eV": -14.0}, "Si 3p": {"electrons_per_atom": 4.0, "centre_eV": -1.42, "lower_mark_eV": null, "upper_mark_eV": -0.5}, "Bi 6s": {"electrons_per_atom": 1.9, "centre_eV": -10.43, "lower_mark_eV": -10.6, "upper_mark_eV": -10.3}, "Bi 6p": {"electrons_per_atom": 4.9, "centre_eV": -1.95, "lower_mark_eV": -2.5, "upper_mark_eV": -1.3}}, "states_at_the_fermi_level_per_eV_per_atom": 0.27, "mean_states_per_eV_per_atom_in_ranges_from_the_fermi_level": {"−1.5 to 0 eV": 0.66, "−0.3 to 0 eV": 0.43, "0 to 0.3 eV": 0.29, "0 to 1.5 eV": 1.0}, "shares_at_the_fermi_level_percent": {"Ba 5d": 68, "Si 3p": 6, "Bi 6p": 1, "the rest": 25}, "states_at_the_fermi_level_per_eV_per_atom_of_its_element": {"Ba 5d": 0.27, "Si 3p": 0.071, "Bi 6s": 0.003, "Bi 6p": 0.027}}, "structure": {"cell": {"a": 10.938, "b": 11.558, "c": 11.922}, "sites": [["Ba", "8l", 0, 0.2866, 0.223], ["Ba", "8m", 0.201, 0, 0.1796], ["Ba", "8n", 0.2856, 0.3158, 0], ["Si", "4g", 0, 0.1083, 0], ["Si", "4i", 0, 0, 0.3969], ["Bi", "2b", 0, 0.5, 0.5], ["Bi", "2d", 0.5, 0, 0.5]], "relaxed_in": "r²SCAN", "starting_structure": "a calculated one from the Alexandria database"}, "ground_state": {"method": "r²SCAN", "program": "our DFT code", "energy_above_hull_meV_per_atom": 54, "magnetic_order": "ferromagnetic", "kind_of_order_is_decided_in_this_method": false}, "notes_on_the_results": {"notes": ["Part of Si 3p lies far down, among the s bands, which pull its lower mark down to −4.5 eV, so that isn't given as a value.", "Within 1.5 eV of the Fermi level the density of states, per eV and atom and averaged over about 0.1 eV, is highest (1.71) at +1.40 eV. Within 1.5 eV of the Fermi level it is lowest (0.15) at −1.15 eV.", "The remaining notes are on the crystal's structure and ground state.", "The magnetic order is undecided, since the lowest states are too close to rank with confidence. DFT often gives a metal weak moments that the real one lacks, so this one's may not be real."]}, "run_times": {"this_property": ["Our DFT code, r²SCAN single point with density of states, 2 runs (18 atoms, 5×5×5 k-mesh, 9×9×9 k-mesh for the density of states, spin-polarised): 3.1 to 4.0 min each on 16 vCPUs (AMD EPYC).", "Of these, the runs added for the analysis of the shells (methods run: r²SCAN) used 50 vCPU-minutes.", "Of these, the runs added for the analysis of the Fermi level (methods run: r²SCAN) used 63 vCPU-minutes.", "A calculation may also rest on runs that weren't added for it."]}}